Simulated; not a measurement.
{"material": "amorphous SiO₂/largely crystalline HfO₂ with an oxide layer of Li, at 3.6×10¹⁴ cations/cm²", "family": "thinner and thicker dipole layers between amorphous silica and largely crystalline hafnia", "design": {"dopant": "Li", "codopant": null, "share": 50, "cations": 4}, "added_cations_1e14_per_cm2": {"Li": 3.63}, "method": "Learned potentials made this structure. NEP89 quenched the two films, and PET-MAD relaxed them, and then, with every mass set to 25 u, melted the middle of the stack at 5000 K, held it at 3200 K for 4.5 ps, cooled it to 1400 K in 9 ps and then to 100 K, and relaxed it. r²SCAN at 500 eV (PAW, Γ point, dipole correction) then relaxed it for up to 12 steps, towards 0.12 eV/Å. Atoms tagged 0 stayed where the potentials put them, and those tagged 2 moved as one body. The undoped stacks' and crystalline oxides' values were calculated beforehand in the DFT code, with the same PAW files. A threshold shift is the vacuum step of a blank, which is the same stack with a layer of HfO₂, less this stack's. The blank's layer has as many cations as this one. What HSE06 adds to the blank is taken from a blank with eight. No cell was tested for whether bonds still join the silica to the hafnia.", "check_against_measurements": "At this dose the method failed its check. With La, Al and Y, mean shifts from the blank were 0.165 V off, where predicting no shift gives 0.166, though the three came out in the measured order. From the stack with no layer, which wasn't the check's zero, they were 0.05 V off. The measured values were interpolated or scaled from other doses, and the other elements and quantities are unchecked at this one. No measured shift was compared for Li.", "limits": "There is no silicon channel, gate metal or fixed charge, and the layer was put at the interface by hand. The potentials have no explicit long-range electrostatics. PET-MAD's energies favour large dipoles more than r²SCAN's do, so it probably exaggerates differences between layers. The slab's free faces can set its gap. The melt's height is fixed by an assumed volume for each oxide, which the added thickness mostly repeats.", "note": "This is one small glass. Its step scatters from glass to glass by 0.6 to 1.2 V, depending on the layer, so only the mean of many is a prediction. A state's shares are as the DFT code divides it among the atoms, and another division would give other shares.", "zero_of_the_shifts": "The blank only adds HfO₂ to HfO₂, which should shift nothing, yet its vacuum step lies 0.21 ± 0.05 V from that of the stack with no layer, for an unknown cause. So the zero of these shifts is unsure by about that much, and those from the blank were mostly more negative than the measured ones.", "threshold_shift_of_all_cells_V": {"mean": -0.721, "standard_error": 0.085, "cells": 127, "mean_from_the_stack_with_no_layer": -0.509}, "r2SCAN": {"vacuum_step_hafnia_less_silica_eV": -0.713, "slab_gap_eV": 3.696, "highest_filled_state_shares": {"O": 0.93, "Si": 0.01, "Hf": 0.06, "Li": 0.01}, "lowest_empty_state_shares": {"O": 0.46, "Si": 0.01, "Hf": 0.53, "Li": 0.0}, "threshold_shift_V": -0.406, "largest_force_left_eV_per_angstrom": 0.066, "dopants": {"Li": {"effective_coordination_number": 2.89, "oxygen_bond_angstrom": 1.939, "share_of_its_oxygens_on_Si": 0.5, "share_of_its_oxygens_on_Hf": 0.7}}, "Si_O_Si_bridges": 44, "oxygens_on_one_Si": 8, "O_O_bonds": 0}, "HSE06_on_that_structure": {"vacuum_step_hafnia_less_silica_eV": -0.816, "slab_gap_eV": 4.753}, "structure_from_the_learned_potentials": {"cell_angstrom": [10.5, 10.5, 27.0], "elements": "O O O O Si O O Si O O O Si O O Si O O Si O O O O O O O O O O Si O Si O Si O O Si O Si O O O O Si O Si O O Si O O Si Si Si O O Si O O O O O Si Si O Si Si O Si Si Si O O O O O O O O O O O Hf Hf O Hf Hf O O O O O O O O O O O O O Hf O Hf O Hf O O O Hf O O O O Hf O O O O O Hf O Hf O Hf Hf Hf Hf Hf Hf Hf Hf O O O Hf Hf O O Hf O O O Hf O Hf O Li O Li Li Li", "tags": "101111010100111100110011010010011000100010010101010101110000000101001001112111112221212111222121222222121211122211112212112111112122122222221112111111", "positions_angstrom": [[1.128, 1.792, 10.015], [8.316, 8.392, 5.426], [4.941, 4.685, 12.15], [3.749, 2.96, 14.125], [1.51, 2.509, 11.44], [7.407, 3.841, 14.608], [6.318, 6.711, 5.247], [1.363, 0.984, 14.227], [1.421, 1.264, 5.501], [3.757, 9.982, 10.129], [6.534, 1.057, 5.926], [5.37, 5.598, 5.939], [5.807, 1.314, 10.132], [4.09, 5.211, 9.724], [9.133, 6.534, 11.558], [0.326, 3.574, 11.776], [9.181, 1.003, 5.567], [1.27, 0.757, 8.798], [2.652, 10.464, 14.361], [7.954, 7.652, 11.831], [0.269, 9.429, 5.702], [5.67, 9.144, 5.734], [8.689, 5.06, 12.147], [3.227, 7.58, 8.896], [2.613, 5.385, 7.542], [7.688, 0.776, 14.316], [7.86, 4.992, 8.103], [8.038, 2.604, 7.284], [3.614, 4.788, 11.245], [3.978, 0.631, 5.702], [2.709, 4.539, 6.158], [9.315, 6.244, 9.957], [2.647, 8.818, 9.837], [3.137, 3.019, 6.455], [5.168, 0.045, 7.999], [8.206, 8.943, 8.326], [1.373, 9.692, 9.296], [0.126, 0.5, 6.085], [1.202, 4.577, 5.566], [2.591, 0.856, 7.871], [10.479, 0.206, 14.494], [9.595, 8.329, 7.747], [6.825, 8.054, 6.008], [2.957, 3.254, 11.178], [2.78, 1.459, 6.37], [6.112, 9.12, 10.224], [8.992, 4.563, 5.764], [7.385, 1.25, 12.826], [10.44, 6.802, 5.773], [8.408, 2.337, 12.093], [10.389, 5.257, 6.246], [1.69, 7.103, 12.299], [3.793, 6.082, 8.383], [0.055, 6.946, 12.19], [9.032, 3.63, 9.922], [7.504, 9.05, 11.072], [3.939, 5.173, 5.27], [8.042, 10.459, 7.76], [7.034, 8.044, 7.637], [0.086, 0.824, 7.697], [4.993, 6.322, 7.339], [9.786, 8.22, 6.132], [7.77, 4.099, 6.754], [8.584, 9.112, 9.871], [9.235, 4.966, 8.973], [5.241, 10.414, 9.624], [6.305, 4.276, 6.095], [5.329, 0.082, 6.376], [9.226, 3.629, 11.583], [7.97, 1.132, 6.649], [10.423, 5.112, 7.881], [2.176, 8.224, 11.252], [7.554, 10.352, 11.997], [10.205, 3.653, 17.977], [5.802, 7.044, 21.699], [7.558, 5.535, 17.116], [4.952, 4.661, 15.704], [4.31, 8.822, 15.964], [4.668, 10.476, 18.182], [2.445, 5.731, 11.822], [8.564, 1.792, 19.936], [1.844, 8.789, 21.325], [4.431, 0.041, 20.226], [4.768, 1.624, 16.066], [9.678, 3.542, 20.226], [5.652, 5.12, 17.542], [5.843, 5.287, 19.743], [2.088, 7.509, 13.791], [1.553, 7.368, 16.831], [4.891, 6.965, 18.053], [8.244, 7.038, 21.751], [2.992, 0.04, 21.75], [3.316, 5.291, 19.937], [9.625, 8.783, 16.098], [0.551, 7.042, 21.697], [1.753, 9.991, 16.808], [5.802, 3.54, 21.7], [0.594, 8.788, 19.74], [2.992, 3.54, 21.753], [1.844, 5.29, 21.325], [8.243, 0.04, 21.749], [7.096, 8.789, 21.326], [1.532, 1.485, 12.657], [1.845, 1.788, 21.325], [2.269, 4.717, 16.736], [0.593, 5.291, 19.739], [7.11, 3.176, 17.484], [3.32, 3.148, 16.114], [9.75, 7.069, 18.105], [3.315, 1.791, 19.936], [8.566, 8.789, 19.936], [8.564, 5.291, 19.935], [5.64, 8.792, 17.404], [6.968, 7.969, 16.182], [4.586, 3.496, 18.1], [9.955, 0.148, 18.042], [8.243, 3.542, 21.753], [5.842, 1.782, 19.743], [5.494, 3.811, 13.881], [0.592, 1.781, 19.741], [0.739, 5.482, 17.482], [9.393, 2.002, 16.192], [7.095, 1.788, 21.327], [0.442, 8.855, 17.673], [5.936, 1.582, 17.623], [8.645, 7.036, 16.385], [0.59, 1.839, 17.477], [8.49, 3.809, 16.215], [4.43, 3.541, 20.229], [8.815, 0.166, 15.753], [2.992, 7.04, 21.75], [5.843, 8.788, 19.743], [2.477, 2.029, 17.599], [9.681, 0.041, 20.224], [7.095, 5.29, 21.327], [3.315, 8.79, 19.936], [0.552, 3.542, 21.695], [4.43, 7.042, 20.226], [5.802, 0.041, 21.699], [0.551, 0.04, 21.697], [9.866, 5.427, 15.913], [2.506, 8.68, 15.357], [7.118, 0.027, 17.078], [9.681, 7.041, 20.224], [5.918, 1.953, 12.904], [4.346, 1.057, 14.27], [1.469, 2.175, 15.357], [4.768, 2.16, 11.389], [7.349, 2.224, 9.584], [3.339, 0.46, 16.995]]}, "structure_after_r2SCAN": {"cell_angstrom": [10.5, 10.5, 27.0], "elements": "O O O O Si O O Si O O O Si O O Si O O Si O O O O O O O O O O Si O Si O Si O O Si O Si O O O O Si O Si O O Si O O Si Si Si O O Si O O O O O Si Si O Si Si O Si Si Si O O O O O O O O O O O Hf Hf O Hf Hf O O O O O O O O O O O O O Hf O Hf O Hf O O O Hf O O O O Hf O O O O O Hf O Hf O Hf Hf Hf Hf Hf Hf Hf Hf O O O Hf Hf O O Hf O O O Hf O Hf O Li O Li Li Li", "tags": "101111010100111100110011010010011000100010010101010101110000000101001001112111112221212111222121222222121211122211112212112111112122122222221112111111", "positions_angstrom": [[1.131, 1.8, 10.0], [8.316, 8.392, 5.426], [4.978, 4.688, 12.115], [3.908, 2.884, 14.03], [1.561, 2.484, 11.424], [7.581, 3.724, 14.48], [6.318, 6.711, 5.247], [1.538, 0.872, 14.145], [1.421, 1.264, 5.501], [3.747, 9.947, 10.117], [6.534, 1.057, 5.926], [5.37, 5.598, 5.939], [5.813, 1.245, 10.153], [4.118, 5.201, 9.7], [9.136, 6.487, 11.55], [0.362, 3.512, 11.818], [9.181, 1.003, 5.567], [1.27, 0.757, 8.798], [2.829, 10.354, 14.248], [7.942, 7.588, 11.818], [0.269, 9.429, 5.702], [5.67, 9.144, 5.734], [8.704, 5.0, 12.118], [3.221, 7.574, 8.883], [2.613, 5.385, 7.542], [7.855, 0.722, 14.272], [7.86, 4.992, 8.103], [8.038, 2.604, 7.284], [3.644, 4.771, 11.215], [3.978, 0.631, 5.702], [2.709, 4.539, 6.158], [9.312, 6.244, 9.949], [2.624, 8.8, 9.823], [3.137, 3.019, 6.455], [5.168, 0.045, 7.999], [8.206, 8.943, 8.326], [1.365, 9.691, 9.281], [0.126, 0.5, 6.085], [1.202, 4.577, 5.566], [2.591, 0.856, 7.871], [10.647, 0.111, 14.393], [9.595, 8.329, 7.747], [6.825, 8.054, 6.008], [2.991, 3.24, 11.133], [2.78, 1.459, 6.37], [6.093, 9.053, 10.214], [8.992, 4.563, 5.764], [7.47, 1.185, 12.804], [10.44, 6.802, 5.773], [8.46, 2.246, 11.978], [10.389, 5.257, 6.246], [1.693, 7.053, 12.263], [3.793, 6.082, 8.383], [0.053, 6.894, 12.197], [9.096, 3.618, 9.899], [7.486, 8.986, 11.063], [3.939, 5.173, 5.27], [8.042, 10.459, 7.76], [7.034, 8.044, 7.637], [0.086, 0.824, 7.697], [4.993, 6.322, 7.339], [9.786, 8.22, 6.132], [7.77, 4.099, 6.754], [8.568, 9.089, 9.872], [9.235, 4.966, 8.973], [5.235, 10.363, 9.621], [6.305, 4.276, 6.095], [5.329, 0.082, 6.376], [9.273, 3.577, 11.556], [7.97, 1.132, 6.649], [10.423, 5.112, 7.881], [2.127, 8.196, 11.22], [7.551, 10.276, 11.991], [10.419, 3.543, 17.869], [6.068, 6.919, 21.58], [7.772, 5.456, 16.928], [5.14, 4.582, 15.613], [4.566, 8.681, 15.82], [4.908, 10.356, 18.056], [2.441, 5.694, 11.751], [8.831, 1.668, 19.818], [2.111, 8.664, 21.207], [4.697, -0.084, 20.107], [4.968, 1.523, 15.951], [9.945, 3.418, 20.107], [5.9, 4.99, 17.442], [6.109, 5.162, 19.624], [2.155, 7.427, 13.736], [1.786, 7.245, 16.718], [5.176, 6.856, 17.935], [8.51, 6.914, 21.633], [3.258, -0.085, 21.631], [3.582, 5.166, 19.819], [9.892, 8.673, 15.97], [0.818, 6.917, 21.579], [2.009, 9.862, 16.705], [6.068, 3.415, 21.582], [0.86, 8.664, 19.622], [3.259, 3.415, 21.634], [2.11, 5.165, 21.206], [8.51, -0.085, 21.631], [7.363, 8.664, 21.208], [1.68, 1.414, 12.587], [2.111, 1.663, 21.207], [2.497, 4.616, 16.662], [0.859, 5.166, 19.62], [7.3, 3.117, 17.357], [3.512, 3.039, 16.034], [9.97, 6.953, 17.971], [3.582, 1.667, 19.818], [8.833, 8.665, 19.818], [8.83, 5.166, 19.817], [5.888, 8.682, 17.28], [7.272, 7.959, 16.057], [4.815, 3.366, 17.983], [10.191, 0.022, 17.92], [8.509, 3.417, 21.634], [6.109, 1.657, 19.625], [5.628, 3.776, 13.807], [0.858, 1.656, 19.623], [0.948, 5.357, 17.372], [9.571, 1.885, 16.106], [7.361, 1.664, 21.209], [0.681, 8.734, 17.556], [6.144, 1.491, 17.511], [8.903, 6.93, 16.228], [0.792, 1.729, 17.375], [8.69, 3.703, 16.072], [4.696, 3.417, 20.111], [9.005, 0.04, 15.677], [3.259, 6.915, 21.632], [6.11, 8.663, 19.624], [2.684, 1.904, 17.501], [9.947, -0.084, 20.105], [7.362, 5.165, 21.209], [3.582, 8.665, 19.817], [0.818, 3.417, 21.576], [4.697, 6.917, 20.108], [6.069, -0.084, 21.58], [0.818, -0.084, 21.579], [10.098, 5.292, 15.78], [2.741, 8.573, 15.27], [7.35, -0.044, 17.009], [9.947, 6.916, 20.105], [6.015, 1.893, 12.873], [4.516, 0.982, 14.178], [1.654, 2.061, 15.275], [4.767, 2.078, 11.422], [7.418, 2.088, 9.675], [3.564, 0.358, 16.911]]}, "run_times": ["melt and quench of 2 cells with the learned potential PET-MAD, 64 runs (150 atoms): 2,123 to 4,184 s each on 4 vCPUs (AMD EPYC, Intel Xeon).", "r²SCAN relaxation, 127 runs (150 atoms): 63 to 584 s each on 16 vCPUs (AMD EPYC, Intel Xeon).", "HSE06 single point, 4 runs (150 atoms): 293 to 664 s each on 16 vCPUs (AMD EPYC)."]}